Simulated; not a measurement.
{"formula": "C14H13BrHgI2N4", "space_group": "P-1", "property": "electric field gradients and quadrupole couplings", "method": {"name": "r²SCAN+rVV10", "program": "dft", "known_error": "These runs use's own PAW data, which differ from the ground state's."}, "notes": ["The gradients are for atoms at rest. Vzz is the tensor's principal value of largest size. A coupling is the size of eQVzz/h, for the isotope's tabulated quadrupole moment Q (Stone, IAEA, INDC(NDS)-0833, 2021). A site's number counts its element's sites in the structure's order.", "Spin–orbit coupling is left out, which can move the gradients at and beside Hg and I. In our tests it moved some heavy elements' by next to nothing, and Bi's in Bi₂Se₃ by over half.", "We haven't compared a gradient at Hg with measurement, so the known error doesn't cover it.", "Our tests had no ²H, and no ¹⁴N in a molecule. Where water or a CH₃, NH₃ or NH₄ group turns, a measured coupling is an average, and can be far smaller.", "The remaining notes are on the crystal's structure and ground state.", "In a crystal of molecules, the gap in r²SCAN+rVV10 was typically 35 to 45% narrower than by G₀W₀ in our tests.", "With spin–orbit coupling a gap in r²SCAN+rVV10 is usually too narrow, so it needn't be nearer the real one than the gap without."], "caution": "The crystal's structure or ground state is in some doubt; see the notes after the results.", "values": {"sites": {"Hg": {"Vzz_1e21_V_per_m2": 23.1, "asymmetry": 0.32, "Vzz_axis": "at 66° to its shortest bond (to N)", "isotope": "201Hg", "quadrupole_coupling_size_MHz": 216, "highest_NQR_line_MHz": 110}, "C1": {"Vzz_1e21_V_per_m2": -2.61, "asymmetry": 0.34}, "C2": {"Vzz_1e21_V_per_m2": -2.07, "asymmetry": 0.16}, "C3": {"Vzz_1e21_V_per_m2": -2.08, "asymmetry": 0.03}, "C4": {"Vzz_1e21_V_per_m2": -2.21, "asymmetry": 0.22}, "C5": {"Vzz_1e21_V_per_m2": -2.17, "asymmetry": 0.14}, "C6": {"Vzz_1e21_V_per_m2": -2.47, "asymmetry": 0.43}, "C7": {"Vzz_1e21_V_per_m2": 3.33, "asymmetry": 0.3}, "C8": {"Vzz_1e21_V_per_m2": 2.74, "asymmetry": 0.21}, "C9": {"Vzz_1e21_V_per_m2": -3.66, "asymmetry": 0.45}, "C10": {"Vzz_1e21_V_per_m2": 2.76, "asymmetry": 0.53}, "C11": {"Vzz_1e21_V_per_m2": 2.79, "asymmetry": 0.07}, "C12": {"Vzz_1e21_V_per_m2": 2.8, "asymmetry": 0.46}, "C13": {"Vzz_1e21_V_per_m2": 2.41, "asymmetry": 0.13}, "C14": {"Vzz_1e21_V_per_m2": 3.44, "asymmetry": 0.37}, "N1": {"Vzz_1e21_V_per_m2": -5.41, "asymmetry": 0.33, "isotope": "14N", "quadrupole_coupling_size_MHz": 2.67, "highest_NQR_line_MHz": 2.22}, "N2": {"Vzz_1e21_V_per_m2": -4.46, "asymmetry": 0.54, "isotope": "14N", "quadrupole_coupling_size_MHz": 2.2, "highest_NQR_line_MHz": 1.95}, "N3": {"Vzz_1e21_V_per_m2": -4.73, "asymmetry": 0.18, "isotope": "14N", "quadrupole_coupling_size_MHz": 2.34, "highest_NQR_line_MHz": 1.86}, "N4": {"Vzz_1e21_V_per_m2": -4.61, "asymmetry": 0.17, "isotope": "14N", "quadrupole_coupling_size_MHz": 2.28, "highest_NQR_line_MHz": 1.81}, "H1": {"Vzz_1e21_V_per_m2": 2.83, "asymmetry": 0.1, "isotope": "2H", "quadrupole_coupling_size_MHz": 0.196, "highest_NQR_line_MHz": 0.152}, "H2": {"Vzz_1e21_V_per_m2": 2.81, "asymmetry": 0.09, "isotope": "2H", "quadrupole_coupling_size_MHz": 0.194, "highest_NQR_line_MHz": 0.15}, "H3": {"Vzz_1e21_V_per_m2": 2.82, "asymmetry": 0.09, "isotope": "2H", "quadrupole_coupling_size_MHz": 0.195, "highest_NQR_line_MHz": 0.15}, "H4": {"Vzz_1e21_V_per_m2": 2.75, "asymmetry": 0.12, "isotope": "2H", "quadrupole_coupling_size_MHz": 0.19, "highest_NQR_line_MHz": 0.148}, "H5": {"Vzz_1e21_V_per_m2": 2.51, "asymmetry": 0.08, "isotope": "2H", "quadrupole_coupling_size_MHz": 0.174, "highest_NQR_line_MHz": 0.134}, "H6": {"Vzz_1e21_V_per_m2": 2.72, "asymmetry": 0.11, "isotope": "2H", "quadrupole_coupling_size_MHz": 0.188, "highest_NQR_line_MHz": 0.146}, "H7": {"Vzz_1e21_V_per_m2": 2.71, "asymmetry": 0.09, "isotope": "2H", "quadrupole_coupling_size_MHz": 0.187, "highest_NQR_line_MHz": 0.145}, "H8": {"Vzz_1e21_V_per_m2": 2.75, "asymmetry": 0.11, "isotope": "2H", "quadrupole_coupling_size_MHz": 0.19, "highest_NQR_line_MHz": 0.148}, "H9": {"Vzz_1e21_V_per_m2": 2.72, "asymmetry": 0.09, "isotope": "2H", "quadrupole_coupling_size_MHz": 0.188, "highest_NQR_line_MHz": 0.145}, "H10": {"Vzz_1e21_V_per_m2": 2.55, "asymmetry": 0.1, "isotope": "2H", "quadrupole_coupling_size_MHz": 0.176, "highest_NQR_line_MHz": 0.137}, "H11": {"Vzz_1e21_V_per_m2": 2.58, "asymmetry": 0.07, "isotope": "2H", "quadrupole_coupling_size_MHz": 0.178, "highest_NQR_line_MHz": 0.137}, "H12": {"Vzz_1e21_V_per_m2": 2.66, "asymmetry": 0.08, "isotope": "2H", "quadrupole_coupling_size_MHz": 0.184, "highest_NQR_line_MHz": 0.142}, "H13": {"Vzz_1e21_V_per_m2": 2.53, "asymmetry": 0.07, "isotope": "2H", "quadrupole_coupling_size_MHz": 0.175, "highest_NQR_line_MHz": 0.134}, "I1": {"Vzz_1e21_V_per_m2": 57.4, "asymmetry": 0.09, "isotope": "127I", "quadrupole_coupling_size_MHz": 955, "highest_NQR_line_MHz": 286}, "I2": {"Vzz_1e21_V_per_m2": 56.9, "asymmetry": 0.02, "isotope": "127I", "quadrupole_coupling_size_MHz": 946, "highest_NQR_line_MHz": 284}, "Br": {"Vzz_1e21_V_per_m2": 74.4, "asymmetry": 0.08, "isotope": "79Br", "quadrupole_coupling_size_MHz": 555, "highest_NQR_line_MHz": 278}}}, "structure": {"cell": {"a": 8.352, "b": 9.097, "c": 12.141, "alpha": 102.41, "beta": 95.3, "gamma": 91.39}, "sites": [["Hg", "2i", 0.0701, 0.1816, 0.1718], ["C", "2i", 0.0401, 0.3694, 0.6158], ["C", "2i", 0.0618, 0.5354, 0.3255], ["C", "2i", 0.1288, 0.6041, 0.6354], ["C", "2i", 0.1534, 0.5808, 0.9486], ["C", "2i", 0.2512, 0.8105, -0.0027], ["C", "2i", 0.2849, 0.5816, 0.0247], ["C", "2i", 0.2947, 0.4086, 0.5278], ["C", "2i", 0.3692, 0.8524, 0.3133], ["C", "2i", 0.3688, 0.8451, 0.4261], ["C", "2i", 0.413, 0.3221, 0.5876], ["C", "2i", 0.4133, 0.3191, 0.7016], ["C", "2i", 0.4805, 0.7698, 0.2494], ["C", "2i", 0.4774, 0.7612, 0.477], ["C", "2i", 0.4913, 0.7828, 0.1287], ["N", "2i", -0.0053, 0.6108, 0.6853], ["N", "2i", 0.1338, 0.7245, 0.9328], ["N", "2i", 0.1601, 0.4596, 0.5911], ["N", "2i", 0.3452, 0.7282, 0.0546], ["H", "2i", 0.0385, 0.2485, 0.5898], ["H", "2i", 0.0729, 0.4876, 0.9053], ["H", "2i", 0.1709, 0.5618, 0.2909], ["H", "2i", 0.2038, 0.6993, 0.6284], ["H", "2i", 0.2477, 0.3384, 0.4458], ["H", "2i", 0.2719, 0.9299, 0.0044], ["H", "2i", 0.2856, 0.9213, 0.2757], ["H", "2i", 0.3389, 0.4939, 0.0611], ["H", "2i", 0.3276, 0.3826, 0.7526], ["H", "2i", 0.3532, 0.5086, 0.5099], ["H", "2i", 0.408, 0.2795, 0.9059], ["H", "2i", 0.4814, 0.765, 0.5672], ["H", "2i", 0.4874, 0.0995, 0.8748], ["I", "2i", 0.0749, 0.0861, 0.816], ["I", "2i", 0.3937, 0.2403, 0.1801], ["Br", "2i", 0.2217, 0.9567, 0.5181]], "relaxed_in": "r²SCAN+rVV10", "starting_structure": "a measured one from the Crystallography Open Database"}, "ground_state": {"method": "r²SCAN+rVV10", "program": "dft", "energy_above_hull_meV_per_atom": 257, "magnetic_order": "none"}, "notes_on_the_results": {"notes": ["The remaining notes are on the crystal's structure and ground state.", "The ground state's band edges weren't searched for again with spin–orbit coupling, so its gap with that may be too wide."]}, "run_times": {"this_property": ["r²SCAN+rVV10 single point with electric field gradients (70 atoms, 48 k-points): 90 s on 4 vCPUs (Intel Xeon)."]}}